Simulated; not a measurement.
{"formula": "Ti4CTe5", "space_group": "C2/m", "property": "band gap", "method": {"name": "HSE06, without phonons or spin–orbit coupling", "program": "dft", "known_error": "In our tests HSE06 closed several narrow gaps, of up to 0.3 eV, and an optical one of 0.75 eV. A zero can also be false where the real crystal has a lower symmetry."}, "notes": ["The calculation keeps the crystal's symmetry, so it could miss a gap that needs orbitals or charges to order, or atoms to pair."], "values": {"band_gap_eV": 0.0, "band_gap_with_spin_orbit_eV": null}, "structure": {"cell": {"a": 17.402, "b": 3.353, "c": 7.867, "beta": 103.02}, "sites": [["Ti", "4i", 0.1246, 0, 0.0629], ["Ti", "4i", 0.4995, 0, 0.1837], ["C", "2a", 0, 0, 0], ["Te", "2c", 0, 0, 0.5], ["Te", "4i", 0.3374, 0, 0.1758], ["Te", "4i", 0.3403, 0, 0.6615]], "relaxed_in": "r²SCAN+rVV10", "starting_structure": "a calculated one from the Alexandria database"}, "ground_state": {"method": "r²SCAN+rVV10", "program": "dft", "energy_above_hull_meV_per_atom": 111, "band_gap_eV": 0.0, "band_gap_with_spin_orbit_eV": 0.0, "magnetic_order": "none"}, "notes_on_the_results": {"notes": ["HSE06 with spin–orbit coupling wasn't run, since so plain a metal would have no gap with it either."]}, "run_times": {"this_property": ["HSE06 single point with band energies (10 atoms, 80 k-points, bands at 10 k-points): 32 s on 16 vCPUs (AMD EPYC).", "HSE06 single point (10 atoms, 80 k-points): 16 s on 16 vCPUs (AMD EPYC).", "Together these used 13 vCPU-minutes."]}}